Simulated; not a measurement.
{"formula": "Tm2H4Se", "space_group": "R-3m", "property": "band gap", "method": {"name": "HSE06, without phonons or spin–orbit coupling", "program": "our DFT code", "known_error": "In our tests on six semiconductors with 4f electrons in the core, HSE06's gap was narrower than the measured one, mostly an edge of absorption, by 0.35 eV on average and by up to 0.6."}, "notes": ["HSE06's band edges were sought on its k-mesh, at points where the ground state's bands lie at or near their edges, and where its own levels pointed to a narrower gap. So a place that symmetry doesn't fix is usually taken from those bands, and is only rough.", "Real 4f levels can lie within the gap, and absorb light below it.", "Coordinates of k are in the reciprocal axes of the conventional cell.", "The remaining notes are on the crystal's structure and ground state.", "Tm is calculated as trivalent, with its 4f electrons held in the core, so their moment and levels are left out. Its PAW file is pslibrary's, regenerated with an added f projector that was set by agreement with VASP.", "Tm's empty 4f level may really lie below the conduction band, and narrow the gap."], "values": {"band_gap_eV": 1.84, "gap_type": "indirect", "valence_top_at": "Γ", "conduction_bottom_at": "near k = (0.15, 0.15, 0)", "least_direct_gap_eV": 2.22, "least_direct_gap_at": "Γ"}, "structure": {"cell": {"a": 3.682, "c": 21.106}, "sites": [["Tm", "6c", 0, 0, 0.2405], ["H", "6c", 0, 0, 0.1381], ["H", "6c", 0, 0, 0.4342], ["Se", "3a", 0, 0, 0]], "relaxed_in": "r²SCAN", "starting_structure": "a calculated one from the Alexandria database"}, "ground_state": {"method": "r²SCAN", "program": "our DFT code", "energy_above_hull_meV_per_atom": 0, "band_gap_eV": 1.53, "magnetic_order_without_4f_moments": "none"}, "run_times": {"this_property": ["Our DFT code, HSE06 single point with band energies (7 atoms, 108 k-points, bands at 3 k-points): 21 s on 16 vCPUs (Intel Xeon)."]}}